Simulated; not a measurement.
{"formula": "Sr2Ni2AsP", "space_group": "P-6m2", "property": "magnetic ground state among collinear orders", "method": {"name": "r²SCAN", "program": "dft", "known_error": "On metals of V to Ni other than oxides and halides in our tests, it told rightly whether a magnet has a net moment or is an antiferromagnet in 82 of 96, made strong magnets' net moments 14% too large on average, and gave moments to 13 of 22 that have no magnetic order. Its competing phases and elements may have used any of our builds. Put on one zero, their energies agreed within 0.13 meV per atom in nine of ten, but about one magnetic run in fifty ended in another state."}, "notes": ["The moments are spins alone, and a site's is that within a sphere whose radius is about 0.4 of its atom's shortest bond.", "A label such as Ni1 counts that element's sites, in the structure's order.", "Moments that are too large can reverse the polarisation's sign, as they do in iron.", "In our tests r²SCAN made most magnetic metals' net moments too large, a few by over half. A weak moment can be several times too large, and even a large one may not be real."], "caution": "Some of these results are doubtful; see the notes after them.", "structure": {"cell": {"a": 3.982, "c": 9.049}, "sites": [["Sr", "2g", 0, 0, 0.2429], ["Ni", "1c", "1/3", "2/3", 0], ["Ni", "1f", "2/3", "1/3", 0.5], ["As", "1d", "1/3", "2/3", 0.5], ["P", "1e", "2/3", "1/3", 0]], "relaxed_in": "r²SCAN", "starting_structure": "a calculated one from the Open Quantum Materials Database"}, "values": {"magnetic_order": "ferromagnetic", "kind_of_order_is_decided_in_this_method": false, "net_moment_μB_per_formula_unit": 0.19, "magnetisation_T": 0.018, "site_moments_μB": {"Ni1": 0.04, "Ni2": 0.11}, "spin_polarisation_at_fermi_level_percent": -19, "list_of_orders": [{"order": "parallel spins", "energy_meV_per_magnetic_atom": 0}, {"order": "spins opposed in half of the Ni1–Ni2 pairs at 5.07 Å (0.3 μB on Ni)", "energy_meV_per_magnetic_atom": 1.4}, {"order": "spins opposed in all of the Ni1–Ni2 pairs at 5.07 Å (0.2 μB on Ni)", "energy_meV_per_magnetic_atom": 3.3}, {"order": "no moments", "energy_meV_per_magnetic_atom": 17.7}]}, "ground_state": {"method": "r²SCAN", "program": "dft", "energy_above_hull_meV_per_atom": 68}, "notes_on_the_results": {"notes": ["By their coarse meshes of k-points, the list's energies can be several meV off.", "The polarisation is averaged over about 0.1 eV, and is negative since it favours the minority spin.", "The magnetic order is undecided, since the lowest states are too close to rank with confidence. The values are for one of them. DFT often gives a metal weak moments that the real one lacks, so this one's may not be real.", "This is the lowest state found from seven collinear starts. The list's distances and energies, per magnetic atom, are from rougher runs with fewer k-points, on the structure relaxed from parallel spins. With the full k-points, and relaxed only where that promised a gain, the best other state lies 0.1 meV per magnetic atom higher. The atoms that count as magnetic here are half of the Ni."]}}